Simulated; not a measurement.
{"formula": "LiYP4O12", "space_group": "C2/c", "property": "phonon spectrum", "method": {"name": "harmonic phonons by finite displacements in r²SCAN", "program": "The DFT code for the forces and phonopy 4.13 for the interpolation, with our own scripts for the force constants and sums", "known_error": "In our tests of r²SCAN on insulators without moments, the highest optical frequency at Γ, without any longitudinal shift, was typically 1.3% from the measured one (91 crystals) and the entropy at 298 K 1.2% (62), with nine in ten within about 6 and 4%, but one soft polar mode was 30% too low."}, "notes": ["The force constants are from frozen waves at 6 distinct wavevectors, on a superlattice that is at least 14 Å across.", "The LO–TO splitting is from Born charges and ε∞ found by perturbation theory with r²SCAN.", "The optical frequencies at Γ are without the shift of the longitudinal modes.", "The sums over the modes are given whether or not the crystal survives to each temperature, and leave out anharmonicity and thermal expansion.", "An instability between the calculated wavevectors could be missed, as could a weak one to a uniform strain.", "The Debye temperature is that of a Debye spectrum with the same mean frequency, and can lie far from the usual one, which rests on the sound waves.", "The dispersion's lines are in the reciprocal axes of the conventional cell, and run from Γ up to the wave that doubles the primitive cell. A point with * is interpolated, which is least sure for the lowest branches, and can make a real mode imaginary. At ζ = 0 the longitudinal modes have their shift for that direction. Only the lowest and the highest modes are listed, and … stands for the rest.", "Wavevectors q are in the reciprocal axes of the conventional cell.", "The remaining notes are on the crystal's structure and ground state.", "The gap in r²SCAN is typically 20 to 30% too narrow, by our tests."], "values": {"has_imaginary_modes": false, "highest_frequency_cm-1": 1346, "optical_frequencies_at_gamma_cm-1": [82, 83, 94, 102, 121, 122, 127, 133, 136, 139, 141, 152, 152, 164, 169, 171, 181, 188, 192, 199, 200, 201, 202, 205, 225, 227, 229, 266, 283, 284, 287, 308, 312, 316, 320, 324, 337, 337, 337, 345, 359, 359, 385, 386, 389, 389, 394, 400, 402, 414, 427, 433, 435, 447, 451, 453, 464, 472, 476, 499, 506, 507, 510, 525, 526, 541, 567, 574, 577, 590, 594, 596, 598, 680, 696, 720, 725, 753, 770, 797, 808, 918, 918, 1002, 1007, 1037, 1050, 1069, 1070, 1078, 1086, 1101, 1106, 1121, 1128, 1160, 1178, 1217, 1221, 1226, 1243, 1245, 1246, 1258, 1324], "highest_longitudinal_frequency_at_gamma_cm-1": 1337, "frequencies_at_zone_boundary_cm-1": {"q = (0, 0, 1/2)": [55, 55, 68, 68, 103, 103, 110, 110, 124, 124, 130, 130, 136, 136, 149, 149, 173, 173, 175, 175, 182, 182, 191, 191, 207, 207, 216, 216, 238, 238, 275, 275, 290, 290, 309, 309, 320, 320, 324, 324, 339, 339, 359, 359, 370, 370, 384, 384, 393, 393, 410, 410, 426, 426, 438, 438, 443, 443, 466, 466, 469, 469, 504, 504, 519, 519, 523, 523, 558, 558, 575, 575, 590, 590, 599, 599, 690, 690, 725, 725, 762, 762, 804, 804, 918, 918, 1009, 1009, 1062, 1062, 1064, 1064, 1077, 1077, 1112, 1112, 1128, 1128, 1166, 1166, 1221, 1221, 1231, 1231, 1256, 1256, 1319, 1319], "q = (1, 0, 0)": [64, 76, 82, 85, 103, 106, 115, 116, 117, 123, 129, 129, 131, 137, 143, 144, 151, 164, 171, 174, 181, 190, 193, 196, 203, 209, 212, 224, 236, 239, 271, 282, 287, 288, 302, 310, 321, 326, 330, 334, 340, 347, 356, 358, 366, 380, 383, 386, 396, 406, 407, 411, 420, 427, 431, 439, 448, 449, 458, 465, 471, 473, 498, 505, 507, 510, 520, 529, 553, 572, 574, 575, 589, 591, 595, 607, 689, 696, 723, 725, 754, 772, 798, 808, 918, 918, 1007, 1017, 1033, 1058, 1059, 1072, 1075, 1102, 1113, 1121, 1132, 1152, 1176, 1197, 1218, 1221, 1226, 1241, 1242, 1247, 1248, 1346], "q = (1, 0, 1/2)": [68, 68, 72, 72, 98, 98, 107, 107, 116, 116, 127, 127, 136, 136, 154, 154, 162, 162, 169, 169, 187, 187, 201, 201, 219, 219, 219, 219, 229, 229, 273, 273, 285, 285, 318, 318, 320, 320, 334, 334, 336, 336, 351, 351, 370, 370, 389, 389, 394, 394, 408, 408, 434, 434, 435, 435, 442, 442, 461, 461, 472, 472, 503, 503, 518, 518, 527, 527, 550, 550, 578, 578, 591, 591, 601, 601, 689, 689, 724, 724, 767, 767, 803, 803, 918, 918, 1008, 1008, 1060, 1060, 1067, 1067, 1079, 1079, 1105, 1105, 1131, 1131, 1168, 1168, 1221, 1221, 1235, 1235, 1247, 1247, 1325, 1325], "q = (1/2, 1/2, 1/2)": [75, 82, 85, 98, 99, 102, 107, 116, 119, 122, 124, 135, 140, 142, 145, 150, 165, 167, 171, 176, 182, 183, 193, 201, 204, 210, 216, 221, 224, 231, 270, 271, 278, 292, 313, 315, 319, 325, 325, 329, 339, 341, 345, 359, 360, 360, 384, 392, 396, 398, 401, 412, 422, 422, 431, 434, 435, 438, 460, 464, 476, 480, 497, 506, 529, 530, 535, 545, 556, 563, 569, 578, 593, 601, 601, 606, 697, 697, 707, 709, 781, 784, 787, 791, 957, 957, 974, 975, 1065, 1066, 1076, 1080, 1084, 1085, 1093, 1099, 1143, 1151, 1156, 1160, 1224, 1224, 1237, 1238, 1256, 1257, 1291, 1307], "q = (1/2, 1/2, 0)": [79, 80, 86, 95, 98, 108, 109, 115, 120, 123, 127, 130, 136, 144, 145, 151, 156, 164, 170, 184, 186, 191, 195, 198, 199, 212, 214, 219, 224, 230, 270, 277, 279, 289, 310, 314, 317, 325, 330, 330, 336, 337, 353, 356, 357, 367, 380, 391, 394, 399, 402, 410, 424, 426, 427, 434, 435, 436, 456, 465, 479, 484, 494, 509, 526, 533, 536, 538, 559, 562, 570, 580, 595, 600, 604, 605, 697, 697, 709, 712, 775, 779, 792, 793, 956, 961, 965, 981, 1064, 1067, 1078, 1080, 1085, 1085, 1095, 1124, 1143, 1148, 1156, 1161, 1220, 1225, 1229, 1243, 1246, 1247, 1294, 1309]}, "dispersion_cm-1": {"(ζ, 0, 0)": {"ζ = 0": [0, 0, 0, 82, 83, 94, 102, 121, 122, 127, 133, 137, 139, 141, 152, 153, 164, "…", 1245, 1245, 1246, 1258, 1324], "ζ = 1/2*": [43, 44, 77, 80, 96, 100, 108, 116, 122, 126, 128, 132, 136, 137, 147, "…", 1242, 1243, 1247, 1253, 1336], "ζ = 1": [64, 76, 82, 85, 103, 106, 115, 116, 117, 123, 129, 129, 131, 137, 143, "…", 1241, 1242, 1247, 1248, 1346]}, "(0, ζ, 0)": {"ζ = 0": [0, 0, 0, 82, 83, 94, 102, 121, 122, 127, 135, 136, 139, 141, 152, 152, 166, 171, "…", 1243, 1245, 1258, 1282, 1325], "ζ = 1/2*": [63, 77, 91, 96, 99, 106, 113, 116, 120, 122, 126, 135, 136, 137, 145, "…", 1242, 1246, 1250, 1290, 1312], "ζ = 1": [64, 76, 82, 85, 103, 106, 115, 116, 117, 123, 129, 129, 131, 137, 143, "…", 1241, 1242, 1247, 1248, 1346]}, "(0, 0, ζ)": {"ζ = 0": [0, 0, 0, 82, 83, 94, 102, 121, 122, 127, 133, 139, 140, 141, 152, 152, 164, "…", 1245, 1246, 1258, 1315, 1324], "ζ = 1/4*": [29, 35, 63, 75, 89, 103, 104, 110, 123, 128, 133, 135, 137, 139, 147, "…", 1240, 1248, 1259, 1316, 1322], "ζ = 1/2": [55, 55, 68, 68, 103, 103, 110, 110, 124, 124, 130, 130, 136, 136, 149, 149, 173, 173, 175, 175, 182, 182, 191, 191, 207, 207, 216, 216, 238, 238, "…", 1166, 1166, 1221, 1221, 1231, 1231, 1256, 1256, 1319, 1319]}}, "density_of_states": {"bin_width_cm-1": 100, "percent_of_modes": [5, 17, 10, 15, 12, 11, 3, 5, 1, 3, 7, 5, 6, 1]}, "mean_frequency_cm-1": 532, "mean_frequency_by_element_cm-1": {"Li": 394, "Y": 175, "P": 645, "O": 535}, "debye_temperature_of_the_mean_frequency_K": 1020, "widest_gap_cm-1": 107, "branch_groups": [{"branches": 30, "range_cm-1": [0, 239], "kinetic_energy_percent": {"O": 62, "P": 18, "Y": 18}}, {"branches": 46, "range_cm-1": [266, 612], "kinetic_energy_percent": {"O": 71, "P": 16, "Li": 12}}, {"branches": 4, "range_cm-1": [680, 729], "kinetic_energy_percent": {"O": 56, "P": 43}}, {"branches": 4, "range_cm-1": [753, 810], "kinetic_energy_percent": {"P": 61, "O": 39}}, {"branches": 4, "range_cm-1": [917, 1017], "kinetic_energy_percent": {"O": 82, "P": 18}}, {"branches": 12, "range_cm-1": [1033, 1197], "kinetic_energy_percent": {"O": 78, "P": 22}}, {"branches": 8, "range_cm-1": [1217, 1346], "kinetic_energy_percent": {"O": 55, "P": 45}}], "zero_point_energy_meV_per_atom": 98.9, "vibrational_free_energy_meV_per_atom": {"50 K": 99, "100 K": 98, "200 K": 91, "298 K": 78, "600 K": 10, "1000 K": -132}, "vibrational_entropy_J_per_K_mol_atoms": {"50 K": 0.9, "100 K": 3.6, "200 K": 9.6, "298 K": 15.0, "600 K": 28.0, "1000 K": 39.4}, "isochoric_heat_capacity_J_per_K_mol_atoms": {"50 K": 2.1, "100 K": 5.9, "200 K": 11.8, "298 K": 15.5, "600 K": 21.1, "1000 K": 23.3}, "isochoric_specific_heat_at_298_K_J_per_g_K": 0.679, "mean_on_site_force_constant_N_per_m": {"Li": 68, "Y": 205, "P": 1045, "O": 395}, "rms_displacement_along_one_axis_at_298_K_Å": {"Li": 0.114, "Y": 0.076, "P": 0.075, "O": 0.1}, "rms_displacement_along_one_axis_at_0_K_Å": {"Li": 0.083, "Y": 0.037, "P": 0.041, "O": 0.059}, "rms_displacement_by_axis_at_298_K_Å": {"Li": {"a": 0.122, "b": 0.102, "c": 0.116}, "Y": {"a": 0.075, "b": 0.076, "c": 0.075}, "P": {"a": 0.072, "b": 0.076, "c": 0.079}, "O": {"a": 0.099, "b": 0.098, "c": 0.1}}}, "structure": {"cell": {"a": 16.26, "b": 7.025, "c": 9.581, "beta": 126.13}, "sites": [["Li", "4e", 0, 0.2065, 0.25], ["Y", "4e", 0, 0.7028, 0.25], ["P", "8f", 0.1372, 0.0531, 0.615], ["P", "8f", 0.1461, 0.3489, 0.1953], ["O", "8f", 0.0646, 0.0038, 0.4271], ["O", "8f", 0.0703, 0.4149, 0.2244], ["O", "8f", 0.1129, 0.2171, 0.683], ["O", "8f", 0.1279, 0.3833, 0.0261], ["O", "8f", 0.1567, 0.1245, 0.2338], ["O", "8f", 0.2449, 0.0792, 0.6477]], "relaxed_in": "r²SCAN", "starting_structure": "a calculated one from the Materials Project"}, "ground_state": {"method": "r²SCAN", "program": "dft", "energy_above_hull_meV_per_atom": 0, "magnetic_order": "none"}, "notes_on_the_results": {"notes": ["The zone's boundary is listed only where a wave doubles the cell. The softest mode there has 49% of its kinetic energy on O, 31% on P and 18% on Y, and moves the atoms mostly along b. O moves furthest."]}, "run_times": {"this_property": ["r²SCAN single point (36 atoms, 32 k-points): 33 s on 4 vCPUs (Intel Xeon).", "r²SCAN single point, 246 runs: from 7 s (36 atoms, 32 k-points) to 58 s (72 atoms, 16 k-points) on 16 vCPUs, summing to 1.8 h.", "r²SCAN DFPT permittivity and Born charges with their ground state (36 atoms, 24 k-points, further k-points of its own for the field's response): 28 s on 16 vCPUs (Intel Xeon).", "phonopy, phonon spectrum and thermal properties from given force constants (36 atoms): 56 s on 4 vCPUs (Intel Xeon).", "phonopy, phonon density of states from given force constants (36 atoms): 19 s on 4 vCPUs (Intel Xeon).", "phonopy, phonon dispersion from given force constants (36 atoms): 2 s on 4 vCPUs (Intel Xeon).", "Together these used 30 vCPU-hours."]}}